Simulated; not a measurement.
{"formula": "Ca2B2O5", "space_group": "P2_12_12_1", "property": "Seebeck coefficient against doping and temperature", "of": {"carriers": "holes"}, "method": {"name": "Boltzmann equation at a constant relaxation time, on r²SCAN's bands with spin–orbit coupling", "program": "The DFT code and BoltzTraP2 26.3.1", "known_error": "In our only tests with gaps over 1 eV in r²SCAN, on three oxides and TiCoSb, whose gaps reach 2.2 eV, it fell short of all 14 measured coefficients, typically by a third. Our checks add no k-points between the lines that a note describes, so a value can occasionally be off by several times what they show, above all where many bands cross near an edge, as in a supercell."}, "notes": ["Each mass is that of one parabolic band with as many holes and the same conductivity or Seebeck coefficient.", "The values without an axis are for grains of all orientations side by side.", "While one sign of carrier conducts, the coefficient depends on how the relaxation time changes with energy, and not on its length. The second set of values has scattering in proportion to the density of states, which in doped crystals missed measurements by more, nearly always falling short, and sometimes had the wrong sign.", "Doping only moves the Fermi level in the static crystal's bands, which is crude at 10²¹ per cm³. Phonon drag and polarons are left out, and whether the crystal can be so doped or so heated isn't calculated.", "The remaining notes are on the crystal's structure and ground state.", "The gap in r²SCAN is typically 20 to 30% too narrow, by our tests."], "caution": "Some of these results are doubtful; see the notes after them.", "structure": {"cell": {"a": 3.545, "b": 6.342, "c": 19.217}, "sites": [["Ca", "4a", 0.2045, 0.1988, 0.2893], ["Ca", "4a", 0.2027, 0.058, 0.5619], ["B", "4a", 0.1439, 0.4984, 0.5825], ["B", "4a", 0.1845, 0.2841, 0.8437], ["O", "4a", 0.0019, 0.2019, 0.9039], ["O", "4a", 0.1879, 0.5154, 0.3523], ["O", "4a", 0.2007, 0.4422, 0.5153], ["O", "4a", 0.2072, 0.3596, 0.635], ["O", "4a", 0.2094, 0.1745, 0.7832]], "relaxed_in": "r²SCAN", "starting_structure": "a measured one from the Crystallography Open Database"}, "values": {"net_doping_per_cm3": [1e+18, 1e+19, 1e+20, 1e+21], "seebeck_coefficient_microvolt_per_K": {"300 K": [728, 530, 331, 132], "600 K": [778, 580, 381, 182], "900 K": [812, 613, 415, 217]}, "seebeck_coefficient_with_scattering_by_density_of_states_microvolt_per_K": {"300 K": [720, 522, 323, 121], "600 K": [764, 566, 367, 166], "900 K": [792, 594, 395, 196]}, "seebeck_coefficient_by_axis_microvolt_per_K": {"a": {"300 K": [743, 544, 346, 150], "600 K": [794, 596, 397, 197], "900 K": [815, 616, 418, 217]}, "b": {"300 K": [722, 523, 324, 122], "600 K": [760, 562, 363, 161], "900 K": [793, 595, 396, 198]}, "c": {"300 K": [null, null, null, null], "600 K": [null, null, null, null], "900 K": [null, null, null, null]}}, "conductivity_over_relaxation_time_1e18_per_ohm_m_s": {"300 K": [0.0032, 0.032, 0.32, 3.0], "600 K": [0.0026, 0.026, 0.26, 2.4], "900 K": [0.0021, 0.021, 0.2, 1.9]}, "conductivity_over_relaxation_time_by_axis_1e18_per_ohm_m_s": {"a": {"300 K": [0.003, 0.03, 0.3, 3.0], "600 K": [0.0028, 0.028, 0.28, 2.7], "900 K": [0.0023, 0.023, 0.23, 2.2]}, "b": {"300 K": [0.0056, 0.056, 0.56, 5.1], "600 K": [0.0041, 0.041, 0.4, 3.6], "900 K": [0.003, 0.03, 0.29, 2.6]}, "c": {"300 K": [null, null, null, null], "600 K": [null, null, null, null], "900 K": [null, null, null, null]}}, "fermi_level_below_the_valence_band_top_eV": {"300 K": [-0.17, -0.11, -0.05, 0.03], "600 K": [-0.38, -0.26, -0.14, -0.01], "900 K": [-0.61, -0.43, -0.25, -0.06]}, "conductivity_mass_in_electron_masses": {"300 K": [8.7, 8.7, 8.8, 9.4], "600 K": [11, 11, 11, 12], "900 K": [14, 14, 14, 15]}, "seebeck_mass_in_electron_masses": {"300 K": [6.2, 6.2, 6.1, 5.1], "600 K": [4.5, 4.5, 4.5, 4.1], "900 K": [3.9, 3.9, 3.9, 3.7]}, "highest_power_factor_over_relaxation_time_1e10_W_per_m_K2_s": {"300 K": 5.8, "600 K": 7.9, "900 K": 9.0}, "doping_at_that_power_factor_per_cm3": {"300 K": 6e+20, "600 K": 9e+20, "900 K": 1e+21}, "seebeck_coefficient_at_that_power_factor_microvolt_per_K": {"300 K": 182, "600 K": 189, "900 K": 217}, "gap_of_these_bands_eV": 5.4}, "ground_state": {"method": "r²SCAN", "program": "dft", "energy_above_hull_meV_per_atom": 0, "magnetic_order": "none"}, "notes_on_the_results": {"notes": ["The holes are so heavy that they may hop rather than move in bands, which the calculation assumes.", "The bands have a gap of 5.40 eV, against a gap of 5.40 eV without spin–orbit coupling.", "The sums count the calculated bands' states within 1.2 eV of the band edges, with BoltzTraP2's limit on the Fermi function's argument (fd._FD_XMAX) set to 60. For the second set, our script finds the mean squared velocity at each energy in bins of 0.005 meV, on up to eight randomly shifted k-meshes.", "BoltzTraP2 interpolated the bands from 531 k-points that symmetry leaves distinct, and misses further points near the edges by about 1 meV. The crystal's lattice planes lie up to 19.2 Å apart, so each k-point near a band edge was put on a line of 16 across the zone, at right angles to those planes. As a check, the sums were repeated with lines of half as many, and with a Fourier series that is smoother from one line to the next, each time with other random shifts. That changes the given tables of Seebeck coefficients and conductivities by 2% or less, with a coefficient's size taken as at least 86 μV/K and at most 500. Any that it changes by over 5%, or doesn't give, is null, as is an axis's coefficient wherever its conductivity is. So is any mass or power factor that rests on one, or itself changes by over 10%, or whose best doping isn't settled.", "The highest power factor is sought among the dopings of 10¹⁷ to 10²¹ per cm³ that give the coefficient the carriers' own sign, and leave the Fermi level within 0.5 eV of the gap. At 900 K it is still rising at one of those limits."]}, "run_times": {"this_property": ["r²SCAN+SOC single point with band energies, 3 runs (36 atoms, 24 k-points): from 63 s (bands at 30 k-points) to 1.8 min (bands at 63 k-points) on 16 vCPUs (AMD EPYC), summing to 4.3 min.", "r²SCAN+SOC single point with band energies, 3 runs (36 atoms, 24 k-points): from 4.2 min to 9.0 min (both of those: bands at 147 k-points) on 16 vCPUs (Intel Xeon), summing to 19 min.", "BoltzTraP2, band interpolation and Boltzmann transport, 3 runs (36 atoms, 50 bands): from 36 s (295 irreducible k-points) to 88 s (531 irreducible k-points) on 4 vCPUs (Intel Xeon), summing to 3.3 min.", "Together these used 6.5 vCPU-hours."]}}